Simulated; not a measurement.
{"formula": "CeRhGe3", "space_group": "I4mm", "property": "orbital make-up of the electronic states", "method": {"name": "r²SCAN, with Löwdin's projections of the states", "program": "our DFT code", "known_error": "In our tests on 61 crystals, our DFT code and VASP agreed within 0.05 eV on a centre and 1 point on a share nine times in ten, but another choice of orbitals often changes a share by 10 to 60% of itself, and typically moves a centre by 0.1 eV, or by 0.3 for an early metal's d and 0.7 for a metal's p."}, "notes": ["Our DFT code projects the states on free atoms' orbitals, made orthogonal by Löwdin's method, and our own script averages over energy, so counts and shares are approximate.", "A shell's centre is the mean energy of the middle 80% of its filled states, over all its element's atoms, and its marks are the means around their 10% and 90% points. Its count includes its share of the bonds, so a formally empty shell has one too.", "Energies are from the Fermi level, and states are counted down to −12 eV, or −17 for Ce 5d, Ge 4s and Ge 4p. A shell may have gaps between its marks, so its centre is a mean and needn't be a level. Weight in a distant band can pull a mark far out, and the centre too.", "Densities of states are of both spins, and are converged to about 5%, except beside narrow peaks and in dips. Those at the Fermi level are averaged over about 0.1 eV, so beside a steep edge they take in its tail.", "The rest of the states lies in shells that aren't named, such as most elements' outer s, or in no orbital, as between the atoms. Most metals' empty p shells aren't projected on, so their neighbours' counts and shares take in part of that weight.", "The d shell of Ce is wide enough to take in part of the neighbours' states, so its weight in the filled states and at the Fermi level can be too high.", "These states are calculated without spin–orbit coupling, which would split Ce 4f.", "The remaining notes are on the crystal's structure and ground state.", "r²SCAN leaves the 4f electron of trivalent Ce at the Fermi level, which can make an insulator a metal. A partly filled 4f shell has several states in r²SCAN, and a calculation can end in one that is up to 0.1 eV per atom above the lowest.", "r²SCAN can give a metal moments that are too large, or that the real one lacks, and can choose the wrong order."], "caution": "The crystal's structure or ground state is in some doubt; see the notes after the results.", "structure": {"cell": {"a": 4.404, "c": 10.053}, "sites": [["Ce", "2a", 0, 0, 0], ["Rh", "2a", 0, 0, 0.3389], ["Ge", "2a", 0, 0, 0.5771], ["Ge", "4b", 0, 0.5, 0.2358]], "relaxed_in": "r²SCAN", "starting_structure": "a calculated one from the Materials Project"}, "values": {"filled_shells": {"Ce 5d": {"electrons_per_atom": 2.1, "centre_eV": -3.15, "lower_mark_eV": -9.0, "upper_mark_eV": -0.8}, "Ce 4f": {"electrons_per_atom": 1.2, "centre_eV": -0.52, "lower_mark_eV": -1.9, "upper_mark_eV": -0.2}, "Rh 4d": {"electrons_per_atom": 8.4, "centre_eV": -3.24, "lower_mark_eV": -5.3, "upper_mark_eV": -1.5}, "Ge 4s": {"electrons_per_atom": 1.4, "centre_eV": -8.73, "lower_mark_eV": -11.5, "upper_mark_eV": -3.5}, "Ge 4p": {"electrons_per_atom": 2.6, "centre_eV": -3.55, "lower_mark_eV": -7.9, "upper_mark_eV": -1.0}}, "states_at_the_fermi_level_per_eV_per_atom": 0.33, "mean_states_per_eV_per_atom_in_ranges_from_the_fermi_level": {"−1.5 to 0 eV": 0.54, "−0.3 to 0 eV": 0.4, "0 to 0.3 eV": 0.33, "0 to 1.5 eV": 1.6}, "shares_at_the_fermi_level_percent": {"Ge 4p": 32, "Ce 4f": 27, "Rh 4d": 17, "Ce 5d": 13, "Ge 4s": 7, "the rest": 4}, "states_at_the_fermi_level_per_eV_per_atom_of_its_element": {"Ce 5d": 0.22, "Ce 4f": 0.44, "Rh 4d": 0.28, "Ge 4s": 0.037, "Ge 4p": 0.17}}, "ground_state": {"method": "r²SCAN", "program": "our DFT code", "energy_above_hull_meV_per_atom": 0, "magnetic_order": "antiferromagnetic", "kind_of_order_is_decided_in_this_method": false}, "notes_on_the_results": {"notes": ["Within 1.5 eV of the Fermi level the density of states, per eV and atom and averaged over about 0.1 eV, is highest (4.40) at +1.40 eV. Within 1.5 eV of the Fermi level it is lowest (0.32) at +0.10 eV.", "The remaining notes are on the crystal's structure and ground state.", "The magnetic order is undecided, since the lowest states are too close to rank with confidence."]}, "run_times": {"this_property": ["Our DFT code, r²SCAN single point with density of states (10 atoms, 9×9×9 k-mesh, 16×16×16 k-mesh for the density of states, spin-polarised): 8.0 min on 16 vCPUs (AMD EPYC)."]}}